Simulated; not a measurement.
{"formula": "Cs3Ag3As2", "space_group": "R-3m", "property": "spin–orbit splittings at the band edges", "method": {"name": "r²SCAN with spin–orbit coupling", "program": "dft", "known_error": "In our tests on 11 semiconductors with no atom heavier than tellurium, r²SCAN's split-off energies were typically 5% under the measured ones (in Carrier and Wei, arXiv:cond-mat/0403409), while its gaps are usually too narrow, and its spin splittings have had only one test against measurement (Sakano et al., arXiv:1205.3005)."}, "notes": ["The bands, and so the gap, were made self-consistent with spin–orbit coupling, with no atom moved.", "The crystal has an inversion, which with time reversal keeps every level twofold, so no band's spins are split.", "Coordinates of k are in the reciprocal axes of the conventional cell.", "The remaining notes are on the crystal's structure and ground state.", "The gap in r²SCAN+rVV10 is typically 20 to 30% too narrow, by our tests."], "values": {"r²SCAN_gap_without_the_coupling_eV": 1.66, "r²SCAN_gap_with_the_coupling_eV": 1.65, "valence_top_at": "near k = (0.17, 0.42, 1)", "conduction_bottom_at": "zone-boundary point k = (0, 0, 1.5)", "valence_spin_splitting_meV": 0, "valence_spin_splitting_coefficient_α_eV_Å": 0, "conduction_spin_splitting_meV": 0, "conduction_spin_splitting_coefficient_α_eV_Å": 0}, "structure": {"cell": {"a": 6.367, "c": 21.972}, "sites": [["Cs", "3a", 0, 0, 0], ["Cs", "6c", 0, 0, 0.4094], ["Ag", "9d", 0.5, 0, 0.5], ["As", "6c", 0, 0, 0.2463]], "relaxed_in": "r²SCAN+rVV10", "starting_structure": "a calculated one, made by putting other elements into a structure from the Materials Project or the Crystallography Open Database and relaxing it with the learned potential PET-OMat"}, "ground_state": {"method": "r²SCAN+rVV10", "program": "dft", "energy_above_hull_meV_per_atom": 0, "magnetic_order": "none"}, "notes_on_the_results": {"notes": ["Without the coupling, neither edge is a threefold level that lies clear of the other bands, so no split-off energy is given."]}, "run_times": {"this_property": ["r²SCAN single point, 2 runs (8 atoms): 10 s (50 k-points) and 13 s (196 k-points) on 4 vCPUs (Intel Xeon).", "r²SCAN single point with band energies, 2 runs (8 atoms, 50 k-points): 19 s (bands at 49 k-points) and 20 s (bands at 35 k-points) on 4 vCPUs (Intel Xeon).", "r²SCAN+SOC single point with band energies (8 atoms, 50 k-points, with a search for the band edges over many further k-points): 23 s on 16 vCPUs (Intel Xeon).", "Together these used 10 vCPU-minutes."]}}